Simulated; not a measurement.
{"formula": "Li4Fe2WTeO12", "space_group": "P1", "property": "refractive index and optical absorption", "method": {"name": "r²SCAN+U by independent particles, moved to HSE06's gap, without excitons, local fields, phonons or spin–orbit coupling", "program": "dft", "known_error": "We have no test on magnets, and in our tests on 54 other crystals with direct gaps over 1.2 eV, it missed the refractive index measured below the gap by 3% on average."}, "notes": ["HSE06 can hold up moments and open a false gap in a compound that is really a metal, as many with one d electron or a mixed valence are.", "The onsets share the error of HSE06's gap. In our tests on 44 magnetic insulators of 3d metals, HSE06 missed the measured gap, mostly an edge of absorption, by 0.7 eV on average, and was usually too wide.", "The remaining notes are on the crystal's structure and ground state.", "In our tests on oxides, the gap in r²SCAN with a U missed measured ones by 0.5 eV on average, and was about as often too wide as too narrow.", "r²SCAN+U can choose the wrong magnetic order, or give one to a crystal that really has none."], "caution": "Some of these results are doubtful; see the notes after them.", "values": {"refractive_index_at_long_wavelengths": 2.68, "electronic_permittivity": 7.16, "refractive_index_at_589_nm": 3.45, "refractive_index_at_589_nm_by_polarisation": {"at 31° from a": 2.49, "at 17° from c": 3.73, "at 32° from b": 3.96}, "birefringence_at_long_wavelengths": 0.581, "birefringence_at_589_nm": 1.477, "abbe_number": null, "onset_of_direct_absorption_at_1_per_μm_eV": 1.6, "onset_above_band_gap_eV": 0.15, "onset_of_direct_absorption_at_10_per_μm_eV": 1.92, "direct_absorption_at_589_nm_per_μm": 17, "efficiency_of_an_ideal_solar_cell_0.5_μm_thick_by_direct_absorption_percent": 27.7}, "structure": {"cell": {"a": 5.108, "b": 5.298, "c": 7.233, "alpha": 84.86, "beta": 90.69, "gamma": 92.16}, "sites": [["Li", "1a", 0, 0, 0], ["Li", "1a", -0.0015, 0.005, 0.5012], ["Li", "1a", 0.4972, 0.5087, -0.0009], ["Li", "1a", 0.5092, 0.5044, 0.501], ["Fe", "1a", 0.0078, 0.5768, 0.7825], ["Fe", "1a", 0.5129, 0.067, 0.2917], ["W", "1a", 0.0058, 0.5734, 0.2807], ["Te", "1a", 0.5053, 0.0812, 0.7922], ["O", "1a", 0.1246, 0.5989, 0.04], ["O", "1a", 0.1818, 0.9082, 0.735], ["O", "1a", 0.1903, 0.2976, 0.3671], ["O", "1a", 0.3244, 0.781, 0.3587], ["O", "1a", 0.3408, 0.3987, 0.7395], ["O", "1a", 0.3776, 0.1048, 0.0476], ["O", "1a", 0.6355, 0.1071, 0.5425], ["O", "1a", 0.6913, 0.4012, 0.238], ["O", "1a", 0.6913, 0.7937, 0.874], ["O", "1a", 0.8141, 0.2842, 0.8661], ["O", "1a", 0.8419, 0.8958, 0.248], ["O", "1a", 0.8876, 0.6051, 0.5482]], "relaxed_in": "r²SCAN+U (U = 2.5 eV on Fe and 3 eV on W)", "starting_structure": "a calculated one from the Alexandria database"}, "ground_state": {"method": "r²SCAN+U", "program": "dft", "energy_above_hull_meV_per_atom": 105, "magnetic_order": "antiferromagnetic"}, "notes_on_the_results": {"notes": ["Every transition is moved up by 0.98 eV, which makes the least direct gap 1.50 eV, as in HSE06. The band gap in HSE06 is 1.46 eV, and without phonons nothing is absorbed between the two. The calculated cell, of 40 atoms, is nearly 4 copies of a smaller one, whose bands it folds together, so the least direct gap here may be an indirect gap of that smaller cell.", "The transition across r²SCAN+U's least direct gap is forbidden or nearly so: its Kane energy 2|p|²/m is under 0.01 eV. No transition at that point up to 3.0 eV higher has a mean Kane energy of 1 eV.", "Some polarisation reaches 1 per μm at 1.57 eV, and at 1.66 eV all of them do, a spread of 0.09 eV. The first polarisation lies at 38° from c and the last at 35° from b, 84° apart.", "Up to 9 eV, the mean ε₂, smoothed by 0.1 eV, has peaks of 8.8 at 2.3 eV and 5.2 at 4.1 eV.", "Light of 589 nm lies above the direct gap, so the index there is the real part of a complex one, which we haven't tested and which can change fast with the wavelength. The mean index doesn't rise from 656 nm to 486, where it is 3.37 and 2.44, so it has no Abbe number.", "Sunlight (AM1.5G) offers 30.6 mA/cm² above the band gap of 1.46 eV, of which a film 500 nm thick on a mirror, with no reflection at its front, absorbs 26.0. With only the radiative loss of a perfect absorber with that gap, a film's efficiency would be 27.7%. That is as uncertain as the absorption near the edge.", "The shift exceeds the gap that it corrects, so the strength of the absorption near the edge is uncertain. Where that absorption is strong, the index is uncertain too, even at long wavelengths. In a magnet one shift for all transitions is crude, and those within an ion's own shell, which colour many such crystals, are missing. If p, d or f levels of W and Te form a band edge, spin–orbit coupling mixes them, which can brighten a weak or forbidden transition, though not one that parity forbids, and can shrink the spread between polarisations."]}, "run_times": {"this_property": ["HSE06 single point with band energies (40 atoms, 3×3×3 k-mesh, bands at 10 k-points, spin-polarised): 6.3 min on 16 vCPUs (Intel Xeon).", "r²SCAN+U single point with independent-particle optics (40 atoms, 96 k-points, 24-point k-mesh for the optics, 272 bands, k·p interpolation between the k-points, spin-polarised): 2.9 min on 16 vCPUs (Intel Xeon).", "r²SCAN+U single point with independent-particle optics (40 atoms, 96 k-points, 1 k-point for the optics, 78 empty bands, spin-polarised): 3.2 min on 16 vCPUs (Intel Xeon).", "Together these used 3.3 vCPU-hours."]}}